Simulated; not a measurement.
{"formula": "Hf3Se4", "space_group": "P6_3/m", "property": "relaxed structure and formation energy", "method": {"name": "r²SCAN", "program": "dft", "known_error": "On compounds other than oxides and halides in our tests, it missed measured formation enthalpies by 0.06 eV per atom and volumes by 1.6% on average. Its competing phases and elements may have used one too. Put on one zero, their energies agreed within 0.13 meV per atom in nine of ten, but about one magnetic run in fifty ended in another state."}, "notes": ["A learned potential took the relaxation's first steps, and DFT finished it. No distortion of lower symmetry was looked for, except any that an order of spins or orbitals brings, so the crystal may be unstable against one.", "The values with spin–orbit coupling rest on a further run, with no atom moved. All the others leave it out.", "The hull is built from a list of measured and predicted phases of these elements, in the same method. Most of those were relaxed by a learned potential and then loosely by DFT, which in a few left the potential's cell as it was.", "In our tests the cohesive energies of 22 transition metals missed by 0.4 eV per atom on average, and a compound carries its elements' errors in proportion.", "The states at the Fermi level are averaged over about 0.1 eV.", "A label such as Se1 counts that element's sites, in the structure's order.", "The formation energy is relative to hcp Hf and trigonal Se."], "caution": "Some of these results are doubtful; see the notes after them.", "values": {"formation_energy_eV_per_atom": -1.384, "energy_above_hull_meV_per_atom": 43, "cohesive_energy_eV_per_atom": 5.55, "band_gap_eV": 0.0, "states_at_fermi_level_per_eV_per_atom": 0.2, "unenhanced_sommerfeld_coefficient_mJ_per_K2_per_mol_of_atoms": 0.47, "density_g_per_cm3": 8.3, "volume_Å3_per_atom": 24.33, "magnetic_order": "none", "formation_energy_with_spin_orbit_eV_per_atom": -1.381, "band_gap_with_spin_orbit_eV": 0.0, "states_at_fermi_level_with_spin_orbit_per_eV_per_atom": 0.21, "dimensions_of_bonding": 3, "is_polar": false, "nearest_neighbours_Å": {"Hf–Se": 2.66}, "neighbours": {"Hf": "6 Se at 2.66 to 2.75 Å and 4 Hf (2 at 3.35 and 2 at 3.44 Å) [HfSe₆ octahedron, angles 83 to 103°]", "Se1": "6 Hf at 2.72 Å", "Se2": "4 Hf (2 at 2.66, 1 at 2.69 and 1 at 2.75 Å)"}, "lowest_mixture_of_other_formulas": [{"formula": "HfSe", "space_group": "P-6m2", "share_of_atoms": 0.571, "formation_energy_eV_per_atom": -1.331, "structure_is_by_analogy": true}, {"formula": "HfSe2", "space_group": "P-3m1", "share_of_atoms": 0.429, "formation_energy_eV_per_atom": -1.554, "structure_is_from": "the Materials Project"}], "energy_above_that_mixture_meV_per_atom": 43}, "structure": {"cell": {"a": 10.305, "c": 3.704}, "sites": [["Hf", "6h", 0.4882, 0.1289, 0.25], ["Se", "2c", "1/3", "2/3", 0.25], ["Se", "6h", 0.3494, 0.2978, 0.25]], "relaxed_in": "r²SCAN", "before_relaxation": {"source": "a guess, made by putting other elements into another crystal's structure, and relaxing or resizing it with learned potentials", "space_group": "P6_3/m", "cell": {"a": 10.327, "c": 3.703}, "sites": [["Hf", "6h", 0.4878, 0.1286, 0.25], ["Se", "2c", "1/3", "2/3", 0.25], ["Se", "6h", 0.3507, 0.299, 0.25]]}}, "notes_on_the_results": {"notes": ["Through its 6 Se, Hf shares faces with 2 Hf, edges with 4 Hf, and corners with 8 Hf (Hf–Se–Hf 129 to 137°).", "Learned potentials relaxed some other structures of this formula and put them higher, and DFT didn't calculate them, so one may still be lower. The nearest is in space group C2/m, and is estimated to lie about 35 meV per atom higher.", "The relaxed crystal is itself among the listed phases, one built by analogy with a form of Ti₃Se₄.", "No lower state came from starting with parallel spins.", "It has no gap, as the valence and conduction bands overlap, by at least 0.61 eV.", "With spin–orbit coupling it has no gap, as the valence and conduction bands overlap by at least 0.50 eV. Without it there is none, as they overlap by at least 0.61 eV. The two overlaps come from different k-points, so a change in them needn't all be the coupling's."]}, "run_times": {"relaxation_and_ground_state": ["The learned potential PET-MAD, first guess at the structure, which DFT may not use (14 atoms): 15 s on 4 vCPUs (AMD EPYC).", "r²SCAN single point, 2 runs (14 atoms): 20 s (160 k-points, light settings) and 57 s (54 k-points, spin-polarised) on 4 vCPUs (AMD EPYC).", "r²SCAN single point, 3 runs (14 atoms): from 12 s (325 k-points) to 14 s (160 k-points, spin-polarised, light settings) on 16 vCPUs (AMD EPYC), summing to 39 s.", "r²SCAN relaxation, 2 runs (14 atoms): 15 s (160 k-points, 5 steps) and 17 s (325 k-points, 4 steps) on 16 vCPUs (AMD EPYC).", "r²SCAN single point with band energies, 3 runs (14 atoms, 176 k-points): from 15 s (bands at 26 k-points) to 41 s (bands at 118 k-points) on 16 vCPUs (AMD EPYC), summing to 88 s.", "r²SCAN single point with density of states (14 atoms, 72 k-points, 576-point k-mesh for the density of states): 18 s on 16 vCPUs (AMD EPYC).", "r²SCAN+SOC single point with density of states (14 atoms, 72 k-points, 576-point k-mesh for the density of states): 59 s on 16 vCPUs (AMD EPYC).", "r²SCAN+SOC single point with band energies (14 atoms, 72 k-points, bands at 12 k-points): 27 s on 16 vCPUs (AMD EPYC).", "Together these used 76 vCPU-minutes."]}}